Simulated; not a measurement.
{"formula": "Cs3GaP2", "space_group": "P2_1/c", "property": "refractive index and optical absorption", "method": {"name": "r²SCAN+rVV10 by independent particles, moved to HSE06's gap, without excitons, local fields, phonons or spin–orbit coupling", "program": "dft", "known_error": "In our tests on 54 crystals with direct gaps over 1.2 eV, it missed the refractive index measured below the gap by 3% on average, while Abbe numbers were about a quarter too high, and absorption near the edge was often only half the measured."}, "notes": ["The onsets share the error of HSE06's gap. In our tests on 150 semiconductors to which it gave 1 to 4 eV, HSE06 missed the measured gap by 0.3 eV on average, and was up to about 1 eV too narrow in ionic ones.", "The remaining notes are on the crystal's structure and ground state.", "The gap in r²SCAN+rVV10 is typically 20 to 30% too narrow, by our tests."], "caution": "Some of these results are doubtful; see the notes after them.", "structure": {"cell": {"a": 11.064, "b": 8.621, "c": 18.857, "beta": 99.03}, "sites": [["Cs", "4e", 0.0796, 0.0463, 0.2446], ["Cs", "4e", 0.1549, 0.5213, 0.9686], ["Cs", "4e", 0.2622, 0.0854, 0.9236], ["Cs", "4e", 0.29, 0.1255, 0.6613], ["Cs", "4e", 0.3582, 0.7367, 0.2917], ["Cs", "4e", 0.3787, 0.5699, 0.6127], ["Ga", "4e", 0.047, 0.6188, 0.5555], ["Ga", "4e", 0.4629, 0.0543, 0.4242], ["P", "4e", 0.0428, 0.1535, 0.0648], ["P", "4e", 0.1068, 0.7036, 0.1396], ["P", "4e", 0.4017, 0.1376, 0.3111], ["P", "4e", 0.4933, 0.7986, 0.4697]], "relaxed_in": "r²SCAN+rVV10", "starting_structure": "a measured one from the Crystallography Open Database"}, "values": {"refractive_index_at_long_wavelengths": 2.39, "electronic_permittivity": 5.71, "refractive_index_at_589_nm": 2.8, "refractive_index_at_589_nm_by_polarisation": {"at 10° from a": 2.4, "along b": 2.9, "at 19° from c": 3.07}, "birefringence_at_long_wavelengths": 0.375, "birefringence_at_589_nm": 0.669, "abbe_number": null, "onset_of_direct_absorption_at_1_per_μm_eV": 1.94, "onset_above_band_gap_eV": 0.14, "onset_of_direct_absorption_at_10_per_μm_eV": 2.54, "direct_absorption_at_589_nm_per_μm": 1.7, "efficiency_of_an_ideal_solar_cell_0.5_μm_thick_by_direct_absorption_percent": 21.9}, "ground_state": {"method": "r²SCAN+rVV10", "program": "dft", "energy_above_hull_meV_per_atom": 0, "magnetic_order": "none"}, "notes_on_the_results": {"notes": ["Every transition is moved up by 0.42 eV, which makes the least direct gap 1.82 eV, as in HSE06. The band gap in HSE06 is 1.80 eV, and without phonons nothing is absorbed between the two.", "The transition across r²SCAN+rVV10's least direct gap, at Γ, is weak: its Kane energy 2|p|²/m is 0.31 eV, as a mean over polarisations. The first transition at that point whose mean Kane energy is 1 eV or more lies 0.88 eV higher.", "Some polarisation reaches 1 per μm at 1.88 eV, and at 2.30 eV all of them do, a spread of 0.42 eV. The first polarisation lies nearly perpendicular to the ab plane and the last along a, 86° apart.", "Up to 9 eV, the mean ε₂, smoothed by 0.1 eV, has a peak of 7.3 at 4.8 eV.", "Light of 589 nm lies above the direct gap, so the index there is the real part of a complex one, which we haven't tested and which can change fast with the wavelength. The mean index rises by 0.3902 from 656 to 486 nm, for an Abbe number of 4.6, which doesn't count, since the crystal absorbs at or near those wavelengths.", "Sunlight (AM1.5G) offers 19.7 mA/cm² above the band gap of 1.80 eV, of which a film 500 nm thick on a mirror, with no reflection at its front, absorbs 15.9. With only the radiative loss of a perfect absorber with that gap, a film's efficiency would be 21.9%."]}, "run_times": {"this_property": ["HSE06 single point with band energies (48 atoms, 4 k-points, bands at 6 k-points): 2.0 min on 32 vCPUs (Intel Xeon).", "r²SCAN+rVV10 single point with independent-particle optics (48 atoms, 12 k-points, 498 bands, k·p interpolation between the k-points): 3.9 min on 16 vCPUs (Intel Xeon).", "r²SCAN+rVV10 single point with independent-particle optics (48 atoms, 12 k-points, 1 k-point for the optics, 81 empty bands): 2.0 min on 16 vCPUs (Intel Xeon).", "Together these used 2.6 vCPU-hours."]}}